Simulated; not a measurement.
{"formula": "PtSeS", "space_group": "P2_1/m", "property": "relaxed structure and formation energy", "method": {"name": "r²SCAN+rVV10", "program": "dft", "known_error": "On layered crystals in our tests, it missed measured formation enthalpies by 0.08 eV per atom and volumes by 1.9% on average. Its competing phases and elements may have used any of our builds. Put on one zero, their energies agreed within 0.13 meV per atom in nine of ten, but about one magnetic run in fifty ended in another state."}, "notes": ["The values with spin–orbit coupling rest on a further run, with no atom moved. All the others leave it out.", "The hull is built from a list of measured and predicted phases of these elements, in the same method. Most of those were relaxed by a learned potential and then loosely by DFT, which in a few left the potential's cell as it was.", "In our tests the cohesive energies of 22 transition metals missed by 0.4 eV per atom on average, and a compound carries its elements' errors in proportion.", "The formation energy is relative to fcc Pt, trigonal Se and orthorhombic S₈."], "caution": "Some of these results are doubtful; see the notes after them.", "values": {"formation_energy_eV_per_atom": -0.435, "energy_above_hull_meV_per_atom": 8, "cohesive_energy_eV_per_atom": 4.4, "band_gap_eV": 0.35, "gap_is_direct": false, "least_direct_gap_eV": 0.74, "density_g_per_cm3": 8.43, "volume_Å3_per_atom": 20.1, "magnetic_order": "none", "formation_energy_with_spin_orbit_eV_per_atom": -0.433, "band_gap_with_spin_orbit_eV": 0.39, "least_direct_gap_with_spin_orbit_eV": 0.75, "dimensions_of_bonding": 2, "is_polar": false, "nearest_neighbours_Å": {"Pt–S": 2.39, "Pt–Se": 2.49}, "neighbours": {"Pt": "3 S (1 at 2.39 and 2 at 2.41 Å) and 3 Se (2 at 2.49 and 1 at 2.51 Å) [PtS₃Se₃ octahedron, angles 84 to 98°]", "Se": "3 Pt (2 at 2.49 and 1 at 2.51 Å)", "S": "3 Pt (1 at 2.39 and 2 at 2.41 Å)"}, "shortest_distances_of_other_pairs_Å": {"Pt–Pt": 3.56}, "lowest_mixture_of_other_formulas": [{"formula": "PtS2", "space_group": "P-3m1", "share_of_atoms": 0.5, "formation_energy_eV_per_atom": -0.444, "structure_is_from": "the Materials Project"}, {"formula": "PtSe2", "space_group": "P-3m1", "share_of_atoms": 0.5, "formation_energy_eV_per_atom": -0.443, "structure_is_from": "the Materials Project"}], "energy_above_that_mixture_meV_per_atom": 8}, "structure": {"cell": {"a": 5.269, "b": 3.635, "c": 6.298, "beta": 90.3}, "sites": [["Pt", "2e", 0.0029, 0.25, 0.243], ["Se", "2e", 0.2472, 0.25, 0.5858], ["S", "2e", 0.7664, 0.25, 0.9174]], "relaxed_in": "r²SCAN+rVV10", "before_relaxation": {"source": "a calculated one from the Alexandria database", "space_group": "P2_1/m", "cell": {"a": 6.033, "b": 3.664, "c": 6.357, "beta": 91.58}, "sites": [["Pt", "2e", 0.0013, 0.25, 0.243], ["Se", "2e", 0.2181, 0.25, 0.5889], ["S", "2e", 0.797, 0.25, 0.912]]}}, "notes_on_the_results": {"notes": ["DFT reaches this structure both by itself and after a learned potential has taken the relaxation's first steps. No distortion of lower symmetry was looked for, except any that an order of spins or orbitals brings, so the crystal may be unstable against one.", "With a gap as narrow as this crystal's, r²SCAN+rVV10 can put the wrong valley lowest, as it does in Ge.", "Through its 3 Se and 3 S, Pt shares edges with 6 Pt.", "The strongest bonds, judged by their lengths, form layers, and the shortest contact between those is Se–Se at 3.41 Å.", "Another structure of this formula, one from the Materials Project in space group P3m1, lies 3 meV per atom above the crystal, which counts as a tie, and has nearly the same volume.", "No moments survive from a start with parallel spins.", "The band gap is indirect, from Γ to a point near k = (0.3, 0.28, −0.28). The least direct gap lies at a point near k = (0.16, 0.17, −0.2). Here k is in the reciprocal axes of the conventional cell.", "In r²SCAN+rVV10, a gap as narrow as this crystal's is often half the real one, or less."]}, "run_times": {"relaxation_and_ground_state": ["The learned potential PET-MAD, first guess at the structure, which DFT may not use (6 atoms): 12 s on 4 vCPUs (Intel Xeon).", "r²SCAN+rVV10 single point, 5 runs (6 atoms): from 8 s (90 k-points) to 16 s (384 k-points) on 4 vCPUs (AMD EPYC), summing to 60 s.", "r²SCAN+rVV10 relaxation, 2 runs (6 atoms): 11 s (144 k-points, 9 steps) and 12 s (300 k-points, 5 steps) on 16 vCPUs (AMD EPYC).", "r²SCAN+rVV10 relaxation, 2 runs (6 atoms, 7 steps): 16 s (80 k-points) and 17 s (48 k-points) on 4 vCPUs (AMD EPYC).", "r²SCAN+rVV10 single point with band energies (6 atoms, 180 k-points, bands at 295 k-points): 6 s on 16 vCPUs (AMD EPYC).", "r²SCAN+rVV10 single point with band energies, 2 runs (6 atoms, 180 k-points): 14 s (bands at 47 k-points) and 14 s (bands at 55 k-points) on 4 vCPUs (AMD EPYC).", "r²SCAN+rVV10+SOC single point with band energies (6 atoms, 90 k-points, bands at 16 k-points): 6 s on 16 vCPUs (AMD EPYC).", "Together these used 18 vCPU-minutes."]}}